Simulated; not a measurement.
{"material": "amorphous Sn₆₅Ga₂₃Al₁₂ oxide", "family": "amorphous oxide semiconductors", "design": {"base": "Sn", "second": "Al", "second_percent": 12, "third": "Ga", "third_percent": 23, "fourth": null, "fourth_percent": 0}, "nominal_atomic_percent": {"Al": 4.25, "Ga": 8.14, "O": 64.6, "Sn": 23.01}, "method": "One cell of this glass, which learned potentials quenched from the melt and DFT then relaxed. One cell's values scatter about the glass's. Springs kept the hot anions from pairing. So fast a quench leaves more disorder than a real glass has, and the composition may really crystallise or unmix. VASP then calculated the cells in r²SCAN+rVV10 at one k-point, without spin. A cell counts as relaxed if no force is over 0.15 eV/Å. A learned potential proposes how the ions follow a strain or a field, and directions in which it slides are pinned. That can leave one cell's modulus a fifth too high. The moduli are Voigt's averages, an upper bound. Neighbours are counted within 1.32 times the cation's usual distance to its three nearest anions, and their means are over the cations. The mean bond length averages each kind of bond's median. The formation energy is from the elements' crystals and molecules, whose runs had their own cutoff and k-meshes, with no correction. The electrons' responses are plain r²SCAN's. ε∞ is from our DFT code, by perturbation theory on a 3×3×3 mesh, with the cells as VASP had relaxed them. The ions' part of κ is VASP's, with Born charges from a finite field at one k-point. The spectrum is VASP's, of independent electrons on a 3×3×3 mesh, with the empty bands raised by HSE06's shift. Tauc's line is fitted where α is 30,000 to 200,000 per cm, and no gap is given where it ends well below the cells' lowest transitions. The index is at 633 nm, from our DFT code's ε∞, with that spectrum's dispersion.", "check_against_measurements": {"summary": "Against measurements on dense films and bulk glasses of oxides and oxynitrides, this method's mean error, and its root-mean-square error in a change, were: density 1% low and 5% (45 cases); Young's modulus 18% low and 21% (29 cases); index 1% high and 3% (34 cases); dielectric constant κ 3% low and 37% (76 cases); Tauc gap 13% low and 23% (31 cases, and 1 with no value). Over amorphous materials of all sorts, they were 1% high and 2% for 50 bond lengths, and 1% high and 13% for 53 coordination numbers. No formation energy or thermal conductivity was compared. Those cases had ε∞ from VASP's finite field at one k-point, so the index and κ with our DFT code's ε∞ haven't been compared with measurements.", "properties": {"density": {"bar": "met", "least_change_taken_as_resolved": "12%"}, "Young's modulus": {"bar": "missed, with an error in a change of 21% (23% among films), against a bar of 11% and 64% for predicting no change", "least_change_taken_as_resolved": "26%"}, "refractive index": {"bar": "missed, with an error in a change of 4.1% among films, against a bar of 3.5% and 19% for predicting no change", "least_change_taken_as_resolved": "7%"}, "dielectric constant κ": {"bar": "missed, with an error in a change of 37% (45% among films), against a bar of 15% and 90% for predicting no change", "least_change_taken_as_resolved": "57%"}, "mean bond length": {"bar": "missed, with an error in a change of 2.7% among films, against a bar of 2% and 22% for predicting no change", "least_change_taken_as_resolved": "4%"}, "mean coordination number": {"bar": "missed, with an error in a change of 13% (15% among films), against a bar of 10% and 69% for predicting no change", "least_change_taken_as_resolved": "17%"}}}, "atoms_in_the_cell": {"Al": 4, "Ga": 8, "O": 64, "Sn": 23}, "density_g_per_cm3": 6.137, "youngs_modulus_gpa": 153.818, "mean_coordination": 5.6, "mean_bond_length_angstrom": 2.023, "formation_energy_ev_per_atom": -1.928, "static_dielectric_constant": 13.056, "refractive_index": 2.069, "bulk_modulus_gpa": 132.848, "shear_modulus_gpa": 58.843, "electronic_dielectric_constant": 4.091, "hse06_gap_between_levels_at_gamma_ev": 2.283, "failures": [], "structure_from_the_learned_potential": {"cubic_cell_side_angstrom": 10.628, "positions_angstrom": {"Al": [[7.78, 6.76, 2.69], [9.344, 2.569, 0.334], [5.719, 6.538, 8.934], [3.821, 6.959, 0.399]], "Ga": [[2.523, 0.968, 2.522], [6.303, 1.58, 0.161], [8.587, 6.487, 5.674], [1.706, 8.315, 1.387], [6.887, 9.865, 1.611], [0.163, 2.643, 3.638], [3.481, 6.589, 5.069], [0.45, 5.462, 10.451]], "O": [[2.919, 1.175, 0.651], [5.597, 6.896, 0.238], [7.614, 5.012, 5.088], [9.209, 5.67, 2.874], [5.186, 5.771, 7.129], [0.609, 1.124, 2.704], [10.53, 8.143, 2.431], [10.372, 1.51, 9.896], [1.321, 3.621, 0.086], [2.448, 5.04, 5.997], [2.189, 9.714, 2.595], [1.051, 4.29, 3.609], [7.89, 0.531, 7.83], [4.891, 9.803, 1.218], [3.969, 0.669, 6.846], [0.307, 8.259, 7.894], [9.667, 4.119, 9.958], [10.572, 0.558, 7.128], [3.866, 3.742, 8.955], [6.979, 10.444, 10.442], [9.407, 2.945, 7.533], [1.991, 2.587, 7.633], [8.532, 8.185, 6.521], [6.628, 5.057, 9.511], [1.636, 2.052, 4.935], [5.247, 3.039, 0.767], [6.09, 9.154, 6.666], [0.518, 9.418, 0.24], [7.728, 2.615, 10.206], [0.039, 9.28, 4.968], [4.332, 3.031, 5.862], [2.298, 9.652, 5.99], [7.642, 7.992, 1.471], [3.066, 2.809, 2.667], [8.625, 5.674, 7.533], [7.058, 7.707, 8.771], [9.005, 9.281, 9.357], [6.506, 3.204, 7.301], [6.718, 0.853, 5.529], [5.022, 1.159, 9.409], [3.498, 7.45, 2.129], [1.934, 7.2, 4.247], [3.759, 5.152, 0.905], [8.904, 10.2, 1.785], [2.908, 7.344, 6.828], [1.145, 5.186, 8.663], [3.93, 6.495, 9.22], [4.016, 0.49, 3.687], [2.842, 8.414, 10.531], [9.268, 2.748, 4.708], [7.683, 7.522, 4.254], [2.134, 10.599, 8.708], [6.713, 1.17, 1.979], [10.389, 6.441, 5.297], [6.32, 3.157, 3.977], [9.711, 6.815, 10.212], [4.739, 9.214, 8.728], [4.415, 8.221, 4.843], [4.398, 5.171, 4.287], [6.896, 5.244, 2.307], [6.247, 9.685, 3.462], [1.183, 6.334, 1.299], [9.345, 2.976, 2.064], [8.772, 0.091, 4.554]], "Sn": [[0.509, 3.119, 8.773], [0.463, 6.215, 3.306], [7.988, 3.954, 8.559], [7.393, 9.325, 5.168], [3.653, 10.236, 10.139], [10.278, 10.061, 3.276], [0.182, 10.24, 9.008], [1.012, 7.984, 6.006], [9.394, 8.553, 0.661], [5.872, 1.218, 3.779], [2.849, 3.675, 4.539], [9.087, 7.445, 8.362], [4.153, 9.102, 3.023], [5.791, 4.438, 5.679], [6.799, 9.709, 8.594], [3.055, 5.374, 7.88], [5.774, 4.96, 0.725], [4.091, 9.164, 6.749], [8.113, 3.898, 3.389], [4.659, 2.305, 7.784], [8.749, 1.375, 6.257], [3.208, 3.239, 0.577], [1.902, 0.881, 6.609]]}}, "structure_relaxed_by_dft": {"cubic_cell_side_angstrom": 10.615, "positions_angstrom": {"Al": [[7.773, 6.746, 2.685], [9.337, 2.558, 0.332], [5.712, 6.531, 8.918], [3.821, 6.953, 0.405]], "Ga": [[2.516, 0.965, 2.515], [6.298, 1.573, 0.161], [8.582, 6.467, 5.68], [1.693, 8.297, 1.384], [6.876, 9.852, 1.618], [0.162, 2.643, 3.632], [3.485, 6.584, 5.05], [0.449, 5.454, 10.438]], "O": [[2.903, 1.172, 0.641], [5.596, 6.894, 0.236], [7.609, 4.996, 5.086], [9.198, 5.655, 2.878], [5.191, 5.769, 7.113], [0.604, 1.116, 2.7], [10.499, 8.126, 2.432], [10.371, 1.512, 9.878], [1.324, 3.625, 0.077], [2.443, 5.03, 5.984], [2.179, 9.69, 2.597], [1.058, 4.29, 3.594], [7.888, 0.529, 7.829], [4.874, 9.8, 1.223], [3.968, 0.658, 6.823], [0.314, 8.242, 7.895], [9.651, 4.116, 9.951], [10.555, 0.562, 7.115], [3.859, 3.735, 8.936], [6.963, 10.42, 10.43], [9.397, 2.953, 7.514], [1.999, 2.569, 7.623], [8.532, 8.181, 6.522], [6.612, 5.045, 9.498], [1.63, 2.054, 4.928], [5.24, 3.036, 0.756], [6.085, 9.147, 6.651], [0.516, 9.409, 0.236], [7.725, 2.603, 10.185], [0.016, 9.265, 4.974], [4.327, 3.019, 5.843], [2.293, 9.636, 5.961], [7.627, 7.984, 1.474], [3.069, 2.809, 2.658], [8.617, 5.665, 7.534], [7.051, 7.696, 8.759], [8.99, 9.276, 9.347], [6.5, 3.197, 7.295], [6.704, 0.883, 5.545], [5.01, 1.153, 9.392], [3.523, 7.431, 2.142], [1.933, 7.203, 4.239], [3.747, 5.148, 0.911], [8.892, 10.199, 1.781], [2.906, 7.335, 6.824], [1.133, 5.188, 8.634], [3.925, 6.481, 9.212], [4.001, 0.492, 3.694], [2.842, 8.399, 10.52], [9.251, 2.748, 4.705], [7.681, 7.507, 4.249], [2.134, 10.568, 8.687], [6.71, 1.177, 1.989], [10.384, 6.422, 5.295], [6.305, 3.159, 3.964], [9.692, 6.808, 10.213], [4.732, 9.196, 8.715], [4.417, 8.22, 4.842], [4.405, 5.162, 4.274], [6.891, 5.236, 2.3], [6.237, 9.668, 3.47], [1.19, 6.329, 1.299], [9.338, 2.974, 2.058], [8.745, 0.103, 4.538]], "Sn": [[0.512, 3.125, 8.747], [0.465, 6.209, 3.305], [7.978, 3.951, 8.553], [7.396, 9.306, 5.163], [3.647, 10.22, 10.124], [10.257, 10.045, 3.275], [0.178, 10.235, 8.994], [1.008, 7.972, 6.003], [9.375, 8.552, 0.66], [5.861, 1.218, 3.788], [2.851, 3.673, 4.523], [9.078, 7.438, 8.359], [4.144, 9.094, 3.026], [5.787, 4.429, 5.673], [6.789, 9.696, 8.58], [3.048, 5.372, 7.867], [5.763, 4.958, 0.724], [4.083, 9.15, 6.742], [8.1, 3.886, 3.384], [4.651, 2.295, 7.765], [8.723, 1.383, 6.253], [3.205, 3.235, 0.575], [1.897, 0.87, 6.588]]}}, "run_times": ["r²SCAN response to a field in our DFT code, 4 runs (96 to 99 atoms): 25 to 32 s each on one H100."]}